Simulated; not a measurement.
{"formula": "CmIBr2", "space_group": "C2/m", "property": "relaxed structure and formation energy", "method": {"name": "r²SCAN+rVV10", "program": "dft", "known_error": "On compounds of Pa to Cm in our tests, with or without rVV10, it missed over 50 measured formation enthalpies by 0.07 to 0.08 eV per atom and 147 volumes by 2.2% on average."}, "notes": ["DFT took every step of the relaxation. No distortion of lower symmetry was looked for, except any that an order of spins or orbitals brings, so the crystal may be unstable against one.", "The values with spin–orbit coupling rest on a further run, with no atom moved and the spins started along c. All the others leave it out. With Pa to Cm we haven't tested the coupling's effect on the formation energy against measurement, and it can differ much between functionals and between programs.", "The hull is built from a list of measured and predicted phases of these elements, in the same method. Most of those were relaxed by a learned potential and then loosely by DFT, which in a few left the potential's cell as it was.", "In our tests the cohesive energies of Th to Cm missed by up to 1 eV per atom.", "The density takes Cm's mass number as 247.", "Our list of phases has no other structure of this formula, so none was compared.", "Nearly all the compounds of Cm from which the hull is built are copies of like elements' compounds, so a missing competing phase is likelier than usual.", "Curium has no stable isotope, so this crystal is radioactive.", "The gap of a halide in r²SCAN+rVV10 is typically 25 to 35% too narrow, by our tests.", "With spin–orbit coupling a gap in r²SCAN+rVV10 is usually too narrow, so it needn't be nearer the real one than the gap without.", "r²SCAN+rVV10 can choose the wrong magnetic order, or give one to a crystal that really has none."], "structure": {"cell": {"a": 7.24, "b": 13.173, "c": 6.9, "beta": 107.42}, "sites": [["Cm", "4g", 0, 0.168, 0], ["I", "4i", 0.2388, 0, 0.2726], ["Br", "8j", 0.2539, 0.1813, 0.7539]], "relaxed_in": "r²SCAN+rVV10", "before_relaxation": {"source": "a guess, made by putting other elements into another crystal's structure, with its cell estimated from like compounds, by learned potentials and a fit to DFT's volumes", "space_group": "C2/m", "cell": {"a": 7.379, "b": 13.234, "c": 7.26, "beta": 108.32}, "sites": [["Cm", "4g", 0, 0.1705, 0], ["I", "4i", 0.2275, 0, 0.2521], ["Br", "8j", 0.2361, 0.1912, 0.762]]}}, "values": {"formation_energy_eV_per_atom": -1.842, "energy_above_hull_meV_per_atom": 41, "cohesive_energy_eV_per_atom": 3.98, "band_gap_eV": 3.09, "gap_is_direct": false, "least_direct_gap_eV": 3.13, "density_g_per_cm3": 5.65, "volume_Å3_per_atom": 39.24, "magnetic_order": "antiferromagnetic", "kind_of_order_is_decided_in_this_method": true, "net_moment_μB_per_formula_unit": 0.0, "formation_energy_with_spin_orbit_eV_per_atom": -1.817, "band_gap_with_spin_orbit_eV": 2.65, "dimensions_of_bonding": 2, "is_polar": false, "nearest_neighbours_Å": {"Cm–Br": 2.86, "Cm–I": 3.08}, "neighbours": {"Cm": "4 Br at 2.86 Å and 2 I at 3.08 Å [CmBr₄I₂ octahedron, angles 85 to 94°]", "I": "2 Cm at 3.08 Å (92° apart)", "Br": "2 Cm at 2.86 Å (95° apart)"}, "lowest_mixture_of_other_formulas": [{"formula": "CmBr3", "space_group": "Cmcm", "share_of_atoms": 0.667, "formation_energy_eV_per_atom": -2.057, "structure_is_by_analogy": true}, {"formula": "CmI3", "space_group": "Cmcm", "share_of_atoms": 0.333, "formation_energy_eV_per_atom": -1.534, "structure_is_by_analogy": true}], "energy_above_that_mixture_meV_per_atom": 41}, "notes_on_the_results": {"notes": ["Through its 2 I and 4 Br, Cm shares edges with 3 Cm.", "The strongest bonds, judged by their lengths, form layers, and the shortest contact between those is Br–Br at 3.93 Å.", "The formation energy is relative to antiferromagnetic distorted double hcp Cm, solid I₂ and solid Br₂.", "The relaxed crystal is itself among the listed phases, one built by analogy with a form of GdIBr₂.", "The band gap is indirect, from Γ to the zone-boundary point k = (0, 1, 0.5). The least direct gap lies at Γ. Here k is in the reciprocal axes of the conventional cell."]}, "run_times": {"relaxation_and_ground_state": ["r²SCAN+rVV10 single point, 13 runs (spin-polarised): from 43 s (8 atoms, 3×3×3 k-mesh, light settings) to 88 s (16 atoms, 12 k-points, light settings) on 4 vCPUs (Intel Xeon), summing to 13 min.", "r²SCAN+rVV10 single point, 4 runs (16 atoms, spin-polarised, light settings): from 10 s to 33 s (both of those: 18 k-points) on 16 vCPUs, summing to 99 s.", "r²SCAN+rVV10 relaxation, 3 runs (8 atoms, spin-polarised): from 92 s (120 k-points, 2 steps) to 3.8 min (120 k-points, 5 steps) on 16 vCPUs (Intel Xeon), summing to 8.8 min.", "r²SCAN+rVV10 single point with band energies, 2 runs (8 atoms, 120 k-points, spin-polarised): 37 s (bands at 43 k-points) and 2.6 min (bands at 84 k-points) on 16 vCPUs.", "r²SCAN+rVV10 single point with band energies (8 atoms, 3×3×3 k-mesh, bands at 11 k-points, spin-polarised): 3.2 min on 4 vCPUs (Intel Xeon).", "r²SCAN+rVV10+SOC single point with band energies, 2 runs (8 atoms, 3×3×3 k-mesh): 3.4 min (bands at 11 k-points) and 12 min (with a search for the band edges over many further k-points) on 16 vCPUs (Intel Xeon).", "Together these used 8.7 vCPU-hours."]}}